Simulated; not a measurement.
{"material": "amorphous In₇₆Zn₁₈Hf₆ oxide", "nominal_atomic_percent": {"Hf": 2.46, "In": 31.15, "O": 59.02, "Zn": 7.38}, "how_its_cells_were_made": "The learned potential PET-MAD-S 1.6 cooled 6 melts of about 100 atoms (starting temperature 3200 to 3500 K) at 71 to 77 K/ps, with its pressure corrected to DFT's, to 45% of their starting temperature, and then to 300 K in a few ps. VASP, in r²SCAN+rVV10 without spin, then relaxed each glass's atoms and volume at 0 K. Springs kept the hot anions from pairing. So fast a quench leaves more disorder than a real glass has, and the composition may really crystallise or unmix.", "cell": "Number 6 of 6. One cell's values scatter about the glass's.", "atoms_in_the_cell": {"Hf": 3, "In": 30, "O": 58, "Zn": 7}, "structure": {"method": "A learned potential's quench, last relaxed in r²SCAN+rVV10 by our DFT code.", "cubic_cell_side_angstrom": 10.822, "positions_angstrom": {"Hf": [[5.24, 7.56, 10.58], [3.4, 4.92, 5.55], [3.46, 1.47, 10.15]], "In": [[1.09, 8.61, 4.64], [5.55, 10.29, 8.3], [0.51, 6.13, 6.65], [6.58, 1.25, 4.37], [8.82, 3.73, 5.21], [8.02, 6.26, 0.79], [2.04, 9.1, 10.43], [10.43, 8.31, 1.44], [0.54, 2.98, 7.88], [8.68, 8.99, 6.33], [3.92, 7.36, 3.15], [1.32, 10.56, 7.46], [0.11, 6.08, 9.85], [1.28, 1.91, 4.62], [3.06, 5.05, 8.72], [2.06, 0.01, 2.37], [6.02, 4.61, 3.15], [3.89, 1.88, 7.05], [9.16, 6.67, 4.09], [5.61, 3.75, 10.58], [6.8, 0.48, 0.52], [5.94, 7.0, 6.06], [1.11, 5.32, 3.4], [8.95, 3.25, 2.0], [6.85, 8.94, 3.23], [8.24, 8.9, 9.49], [3.97, 10.03, 5.14], [10.54, 0.6, 10.35], [8.78, 1.12, 7.08], [8.14, 5.64, 8.42]], "O": [[3.71, 8.31, 9.56], [6.93, 6.78, 9.85], [10.21, 4.96, 8.02], [9.09, 4.94, 10.42], [8.39, 7.74, 2.28], [10.08, 2.31, 0.56], [0.55, 10.07, 1.08], [3.19, 0.85, 4.05], [0.54, 9.82, 9.18], [10.2, 10.51, 6.54], [1.6, 6.81, 8.34], [7.44, 2.4, 6.13], [1.34, 7.31, 0.44], [10.35, 5.15, 4.97], [10.34, 7.79, 5.71], [2.66, 9.0, 3.33], [6.97, 3.87, 8.93], [9.66, 1.97, 8.73], [3.99, 3.13, 8.85], [5.36, 7.89, 1.7], [6.29, 5.19, 1.23], [7.95, 10.37, 4.75], [10.35, 2.47, 5.94], [7.66, 10.3, 7.83], [2.38, 9.19, 6.29], [0.16, 7.33, 3.15], [5.15, 8.61, 7.15], [1.66, 2.11, 2.29], [8.61, 7.63, 7.9], [2.99, 5.67, 2.46], [8.69, 10.47, 10.8], [6.42, 0.01, 2.52], [7.6, 7.71, 4.94], [4.29, 5.68, 10.31], [0.52, 10.72, 3.99], [5.52, 1.1, 9.8], [4.15, 6.09, 7.12], [10.66, 4.53, 2.01], [1.48, 1.8, 9.58], [8.64, 2.07, 3.68], [8.09, 4.82, 3.44], [1.95, 4.36, 7.02], [4.95, 5.83, 4.44], [9.52, 7.55, 10.59], [2.08, 6.51, 5.06], [1.86, 1.59, 6.65], [5.27, 0.56, 6.09], [6.26, 9.34, 10.16], [7.31, 5.29, 6.46], [1.56, 4.59, 10.31], [5.15, 8.51, 4.42], [3.49, 0.21, 8.36], [4.03, 2.77, 0.79], [5.42, 2.72, 3.43], [4.69, 3.51, 6.12], [7.33, 2.59, 0.68], [3.12, 10.69, 0.53], [2.32, 3.72, 4.32]], "Zn": [[3.32, 7.88, 7.63], [9.56, 0.41, 4.17], [8.6, 3.04, 9.98], [3.6, 2.52, 2.76], [6.29, 3.7, 7.13], [0.95, 3.25, 0.84], [2.65, 5.79, 0.63]]}}, "density": {"method": "The volume that VASP's r²SCAN+rVV10 gave after the learned potential's quench.", "known_error": "It was 4% from the measured density (root mean square) in 45 oxide glasses and dense films.", "g_per_cm3": 7.03}, "thermal_conductivity": {"method": "Calculated by the harmonic theory of Allen and Feldman, in r²SCAN+rVV10 without spin, by our plane-wave PAW DFT code. That relaxed the cell's atoms again at its volume, to 0.003 eV/Å, and found its force constants by perturbation theory, at 500 eV and Γ. They were interpolated to 4×4×4 wavevectors, with the long-ranged forces of the Born charges. A mode's diffusivity sums its couplings to the others by the heat flux, and we gave that sum's delta function a Gaussian's standard deviation of 1 meV, which is four spacings of the lower half of the modes. The modes have Bose–Einstein statistics, and the structure is frozen at every temperature. Anharmonicity, the long free paths of sound waves, any electrons' heat and a film's interfaces are left out.", "known_error": "It usually reads low, and it failed its check on films. For about 55 bulk oxide glasses at room temperature, it gave a median 0.8 of the measured value, and 0.65 to 1.1 for eight in ten. About a quarter of those were measured as diffusivities, which we multiplied by our own heat capacities. For 19 oxide and nitride films the median was 0.8 too, but that range was 0.5 to 1.6, and it predicted the changes between one laboratory's films no better than assuming none. In–Zn and In–Ga–Zn oxides read 0.45 to 0.75, and no oxide of Hf or Zr could be checked. Other temperatures are nearly unchecked, and the cold values can be much lower still, as Si₃N₄'s was at 100 K.", "at_300_k_w_per_m_k": 0.832, "along_x_y_and_z_at_300_k_w_per_m_k": [0.848, 0.785, 0.861], "by_temperature_w_per_m_k": {"100 K": 0.471, "150 K": 0.617, "200 K": 0.717, "250 K": 0.785, "300 K": 0.832, "400 K": 0.887, "500 K": 0.916, "600 K": 0.934}}, "dielectric_response": {"method": "Perturbation theory in r²SCAN+rVV10 by our DFT code, on a shifted 2×2×2 mesh, with the ions' part from the harmonic modes at Γ. One soft mode can dominate that part in a cell.", "known_error": "These weren't themselves checked against measurements. In 356 oxide cells both constants were a median 2% above those of a method in VASP, whose static constant erred by about 25% against measured oxides. That one was 1.6 to 1.8 times too high for five of nine films with much La or Zr, and only 0.4 to 0.6 of the four highest measured constants, those of Nb₂O₅, SrTa₂O₆, LaLuO₃ and a bismuth borate.", "electronic_dielectric_constant": 4.53, "static_dielectric_constant": 16.5, "mean_born_charges_e": {"Hf": 4.93, "In": 3.28, "O": -2.21, "Zn": 2.16}}, "run_times": ["r²SCAN+rVV10 relaxation, perturbation theory with a field and Allen–Feldman sums in our DFT code (98 atoms): 600 s on 16 vCPUs (AMD EPYC)."]}